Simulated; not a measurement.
{"formula": "YCu4Sn", "space_group": "F-43m", "property": "electric field gradients and quadrupole couplings", "method": {"name": "r²SCAN", "program": "dft", "known_error": "In our tests on 74 crystals, 83 quadrupole couplings of various elements lay typically 10% from the measured ones, and within 25% four times in five, though small ones can be far off."}, "notes": ["The gradients are for atoms at rest. Vzz is the tensor's principal value of largest size. A coupling is the size of eQVzz/h, for the isotope's tabulated quadrupole moment Q (Stone, IAEA, INDC(NDS)-0833, 2021).", "Spin–orbit coupling is left out, which can move the gradients at and beside Sn. In our tests it moved some heavy elements' by next to nothing, and Bi's in Bi₂Se₃ by over half."], "values": {"sites": {"Y": {"Vzz_1e21_V_per_m2": 0.0}, "Cu": {"Vzz_1e21_V_per_m2": -5.42, "asymmetry": 0.0, "Vzz_axis": "along ⟨111⟩", "isotope": "63Cu", "quadrupole_coupling_size_MHz": 28.8, "highest_NQR_line_MHz": 14.4}, "Sn": {"Vzz_1e21_V_per_m2": 0.0}}}, "structure": {"cell": {"a": 7.221}, "sites": [["Y", "4a", 0, 0, 0], ["Cu", "16e", 0.625, 0.625, 0.625], ["Sn", "4c", 0.25, 0.25, 0.25]], "relaxed_in": "r²SCAN", "starting_structure": "a calculated one from the Alexandria database"}, "ground_state": {"method": "r²SCAN", "program": "dft", "energy_above_hull_meV_per_atom": 142, "magnetic_order": "none"}, "notes_on_the_results": {"notes": ["Among the atoms of Cu, Vzz lies along 4 different directions.", "By Löwdin's projections, Cu's d orbitals hold 9.75 electrons, and dxy + dx²−y² − (dxz + dyz)/2 − dz² is −0.01, with z along the axis of Vzz. These counts move charge from anions to cations, so they compare only between sites with like neighbours, and to about 0.03 electron. A positive imbalance makes Vzz more positive, but uneven p orbitals, which aren't counted, often outweigh it."]}, "run_times": {"this_property": ["r²SCAN single point with electric field gradients, 2 runs (6 atoms): 12 s (2,000 k-points) and 28 s (16×16×16 k-mesh) on 4 vCPUs (AMD EPYC).", "r²SCAN single point (6 atoms, 1,024 k-points): 11 s on 4 vCPUs (AMD EPYC).", "Together these used 3.4 vCPU-minutes."]}}